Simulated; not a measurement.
{"formula": "Li3Ca2NbO6", "space_group": "C2/m", "property": "effective masses", "method": {"name": "r²SCAN without spin–orbit coupling or phonons, as the bare bands' conductivity masses, averaged over each edge's carriers at 300 K", "program": "The DFT code and BoltzTraP2 26.3.1", "known_error": "In our tests against HSE06 with spin–orbit coupling, r²SCAN's mean masses were 8% off for the electrons of 12 semiconductors and 13% off for the holes of nine, which were mostly too light."}, "notes": ["A carrier's mass is the harmonic mean over directions.", "The distance to the next band is the least at one k-point, among the states within 0.1 eV of the edge.", "Coordinates of k are in the reciprocal axes of the conventional cell.", "The remaining notes are on the crystal's structure and ground state.", "In a wide-gap oxide of Ti, V, Nb, Ta, Mo or W, the gap in r²SCAN is typically 0 to 15% below the measured edge of absorption, by our tests."], "values": {"electron_mass_mₑ": 2.6, "electron_masses_by_direction_mₑ": {"at 18° from a": 2.0, "at 18° from the normal to the ab plane": 2.4, "along b": 4.8}, "electron_density_of_states_mass_mₑ": 4.1, "effective_density_of_conduction_states_at_300_K_per_cm3": 2.1e+20, "conduction_bottom_at": "zone-boundary point k = (0.5, 0.5, −0.5)", "distance_to_the_next_conduction_band_eV": 0.1, "hole_mass_mₑ": 2.8, "hole_masses_by_direction_mₑ": {"at 9° from the normal to the ab plane": 1.5, "at 9° from a": 4.9, "along b": 4.9}, "hole_density_of_states_mass_mₑ": 6.9, "effective_density_of_valence_states_at_300_K_per_cm3": 4.6e+20, "valence_top_at": "near k = (0.26, 0, −0.06)", "distance_to_the_next_valence_band_eV": 0.02}, "structure": {"cell": {"a": 5.555, "b": 10.004, "c": 5.196, "beta": 108.54}, "sites": [["Li", "2a", 0, 0, 0], ["Li", "4g", 0, 0.3711, 0], ["Ca", "4h", 0, 0.1699, 0.5], ["Nb", "2d", 0, 0.5, 0.5], ["O", "4i", 0.2709, 0, 0.7323], ["O", "8j", 0.2134, 0.3574, 0.7347]], "relaxed_in": "r²SCAN", "starting_structure": "a calculated one from the Alexandria database"}, "ground_state": {"method": "r²SCAN", "program": "dft", "energy_above_hull_meV_per_atom": 48, "magnetic_order": "none"}, "notes_on_the_results": {"notes": ["The valence band comes within 0.02 eV of its top at Γ too."]}, "run_times": {"this_property": ["r²SCAN single point with band energies, 5 runs (12 atoms, 80 k-points): from 4 s (bands at 260 k-points) to 13 s (bands at 304 k-points) on 16 vCPUs, summing to 40 s.", "r²SCAN single point with band energies (12 atoms, 80 k-points, bands at 1 k-point): 9 s on 4 vCPUs (Intel Xeon).", "BoltzTraP2, band interpolation and Boltzmann transport (12 atoms, 8 bands, 648 irreducible k-points): 17 s on 4 vCPUs (Intel Xeon).", "Together these used 12 vCPU-minutes."]}}